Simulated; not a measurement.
{"formula": "Rb3Ti3O(PO4)3(P2O7)", "space_group": "Pca2_1", "property": "a calculation that gave no result", "of": "relaxed structure and ground state", "method": {"name": "AM05", "program": "VASP 6.6.1", "in_general": "The crystal is relaxed with density functional theory in VASP, a plane-wave PAW code, using AM05, a GGA functional, with spin. DFT starts from a learned potential's guess (PET-MAD or PET-OMat) where that lies near the starting structure, and from the starting structure too where the guess goes far. A few collinear magnetic orders are tried wherever a moment survives, and the relaxation keeps the starting symmetry unless such an order lowers it. All this is at 0 K, for perfectly ordered crystals, without zero-point energy, spin–orbit coupling, a Hubbard U or long-range dispersion forces. VASP gives the energies, forces and stresses, and our own optimiser moves the atoms and the cell, with the stress corrected for the finite cutoff."}, "notes": ["Its times may leave out other runs that it had begun."], "structure": {"relaxed_in": null, "starting_structure": "a measured one from the Crystallography Open Database", "before_relaxation": {"space_group": "Pca2_1", "cell": {"a": 18.281, "b": 6.293, "c": 14.773}, "sites": [["Rb", "4a", 0.1493, 0.1345, 0], ["Rb", "4a", 0.1544, 0.1315, 0.5541], ["Rb", "4a", 0.1751, 0.1556, 0.2783], ["Ti", "4a", 0.0444, 0.7429, 0.1531], ["Ti", "4a", 0.051, 0.7427, 0.3904], ["Ti", "4a", 0.1474, 0.7527, 0.7808], ["P", "4a", 0.0018, 0.246, 0.4208], ["P", "4a", 0.0098, 0.7555, 0.6241], ["P", "4a", 0.1029, 0.2556, 0.7772], ["P", "4a", 0.2228, 0.645, 0.1281], ["P", "4a", 0.2265, 0.6449, 0.4366], ["O", "4a", 0.0163, 0.7577, 0.0199], ["O", "4a", 0.0284, 0.7577, 0.5237], ["O", "4a", 0.0357, 0.4382, 0.1477], ["O", "4a", 0.0393, 0.0532, 0.1478], ["O", "4a", 0.0494, 0.4421, 0.396], ["O", "4a", 0.0506, 0.0568, 0.396], ["O", "4a", 0.054, 0.2557, 0.8624], ["O", "4a", 0.0594, 0.2524, 0.6902], ["O", "4a", 0.0672, 0.7606, 0.862], ["O", "4a", 0.071, 0.748, 0.269], ["O", "4a", 0.0819, 0.7624, 0.6776], ["O", "4a", 0.1481, 0.7482, 0.1167], ["O", "4a", 0.1518, 0.4552, 0.78], ["O", "4a", 0.1548, 0.0643, 0.7798], ["O", "4a", 0.1546, 0.7575, 0.4126], ["O", "4a", 0.2128, 0.7625, 0.887], ["O", "4a", 0.2221, 0.4075, 0.1323], ["O", "4a", 0.2277, 0.4116, 0.4312], ["O", "4a", 0.2347, 0.7253, 0.5399], ["O", "4a", 0.2357, 0.7586, 0.7039]]}}, "notes_on_the_results": {"notes": ["It was stopped before it finished."]}, "run_times": {"this_calculation": ["The learned potential PET-MAD, first guess at the structure, which DFT may not use (124 atoms): 45 s on 4 vCPUs (AMD EPYC).", "VASP, AM05 single point, unfinished (124 atoms, 4 k-points, spin-polarised, light settings): 10 h on 32 vCPUs (AMD EPYC).", "Together these used 320 vCPU-hours."]}}